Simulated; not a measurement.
{"material": "amorphous ZrO₂", "defect": "Te in place of Zr", "method": "These results are calculated by density functional theory, in the hybrid HSE06 unless a key names another functional. The film is modelled by 6 periodic cells, with no surface, which were chosen from 12 for a low energy and a wide gap. First the learned potential PET-MAD-S 1.6 quenched them from the melt at about 70 K/ps, with springs to keep hot anions from pairing. r²SCAN then aged each by keeping whichever of over 100 local disturbances lowered it, and r²SCAN+rVV10 relaxed it to zero stress. Plain r²SCAN then relaxed its atoms once more. Each site is a random Zr atom of a cell. The film only relaxes about the defect, and isn't melted or annealed with it, so an impurity that was there during growth may be bonded otherwise. Our plane-wave PAW DFT code relaxed each charge at fixed volume and spin, first in r²SCAN (500 eV) from distorted starts and from the neighbouring charges' structures, and then in HSE06 (450 eV) from the best of those, at Γ. Spin–orbit coupling and zero-point motion are left out. Charged cells have Kumagai and Oba's correction, and vertical levels that of Gake et al., both in our own code, with the film's dielectric constants from perturbation theory in r²SCAN, at Γ in one to three of its cells.", "known_error": "In our tests, mostly on vacancies, H and main-group guests in oxides and nitrides, a site's thermodynamic level in HSE06 moved by 0.05 eV in VASP at the same structures (root mean square), by 0.2 in a cell four times as large, and by 0.2 with 60% more starts, which moved a mean of six sites by 0.1. Most hardly moved, and a few by 1 eV or more. Those starts moved HSE06's vertical levels by 0.4 eV, and formation energies in both HSE06 and r²SCAN by 0.2, apart from two sites in Si₃N₄. Where we compared them, HSE06's gaps of such cells lay from about 1.5 eV under measured ones (SiO₂ and AlN) to about 1 over (Nb₂O₅), so whether a level near an edge is in a real film's gap isn't settled.", "check_against_measurements": "In HSE06, eleven vertical levels in amorphous oxides were 0.9 eV from measured absorption, photoemission and detrapping energies (root mean square), which misses our bar of 0.6, though an absorption also has the attraction that these leave out. The error in a change was 1.2 eV, against 2.1 for predicting none. HSE06's thermodynamic levels in two silicate glasses failed against redox potentials in melts: under 80% of pairs were in order, and changes were worse than predicting none. A melt compensates each charge and these cells don't, and the errors follow the defect's charge, by about 1 eV for each unit.", "definitions": "A level is the Fermi level at which two relaxed charges are equal in energy, whatever barrier lies between them. A vertical level keeps the atoms of its first charge, and has no attraction between electron and hole. Each method's edges are its own highest filled and lowest empty levels of the same cell with nothing added. They can be tail states, and they and the film's own traps can lie on the miscoordinated atoms that a fast quench leaves. U is the level at which a charge gains an electron less that at which it loses one. It is given only at sites where every carrier is on or beside the defect, and the spin on the Te changes in both steps with no bond between anions made or broken, so its mean needn't be the difference of the mean levels. A carrier counts as spread if under about half of it lies in a sphere of 15 atoms' volume. So small a cell can't hold a shallow, hydrogen-like state. A state with no unpaired electron is spin-restricted. Each method has its own state of each charge, which is the lowest that it found, except that one with a spread carrier has to be 0.7 eV lower to count, and one with a carrier trapped elsewhere 0.5 eV. Charges that weren't tried can be lower, as the film itself can trap further carriers. A bond is any contact within 0.45 Å of the covalent radii's sum that no third atom bridges at over 80°. Formation energies have the Fermi level at the method's own valence edge, and exchange atoms with trigonal Te and ω-Zr. They leave out what the glass itself gained, where undoing the defect shows a gain. If the Te held all the change, its formal valence would be the charge plus 4. An atom's spin or share is that in its Voronoi cell.", "charges_tried": ["+2", "+1", "0", "−1"], "site": "4 of 6", "place_angstrom": [3.0, 2.78, 4.47], "bonds_of_the_Zr_that_was_there_in_r2scan": "O at 2.03, O at 2.03, O at 2.08, O at 2.11, O at 2.23, O at 2.23 Å", "the_host_cells_atoms_by_number_of_bonds_in_r2scan": {"O": {"2": 1, "3": 39, "4": 31, "5": 1}, "Zr": {"5": 1, "6": 10, "7": 18, "8": 6, "9": 1}}, "structure_before_relaxing_made_from_the_r2scan_host": {"lattice_angstrom": [[11.041, -0.107, 0.122], [-0.105, 10.782, 0.028], [0.122, 0.026, 10.953]], "positions_angstrom": {"O1": [5.51, 8.08, 8.32], "O2": [8.86, 9.59, 6.84], "O3": [7.61, 2.28, 3.08], "O4": [1.16, 2.98, 8.62], "O5": [11.15, 0.5, 3.02], "O6": [10.38, 8.75, 3.16], "O7": [1.52, 3.02, 2.98], "O8": [6.47, 6.99, 5.69], "O9": [3.62, 4.67, 4.07], "O10": [1.68, 5.75, 6.64], "O11": [10.13, 2.62, 3.97], "O12": [0.01, 10.02, 5.31], "O13": [8.97, 2.96, 6.81], "O14": [3.44, 6.19, 1.74], "O15": [5.95, 10.81, 1.0], "O16": [10.96, 1.45, 0.61], "O17": [1.36, 7.7, 2.43], "O18": [6.65, 10.37, 7.87], "O19": [3.98, 9.47, 10.57], "O20": [6.3, 4.5, 7.44], "O21": [0.98, 7.93, 10.6], "O22": [0.72, 5.46, 1.34], "O23": [4.55, 5.43, 10.55], "O24": [4.47, 9.23, 6.11], "O25": [5.47, 8.26, 1.84], "O26": [9.02, 11.32, 9.09], "O27": [6.74, 1.75, 6.03], "O28": [7.2, 5.17, 1.77], "O29": [3.93, 6.95, 5.13], "O30": [5.68, 6.32, 3.46], "O31": [2.52, 0.99, 10.52], "O32": [7.64, -1.32, 10.39], "O33": [5.76, 2.84, 0.75], "O34": [9.82, 8.29, 8.94], "O35": [1.56, 7.88, 5.03], "O36": [2.75, 9.08, 8.3], "O37": [1.91, 10.08, 1.52], "O38": [4.08, 3.5, 6.29], "O39": [7.22, 4.72, 9.86], "O40": [0.88, 5.55, 4.19], "O41": [8.94, 8.22, 0.98], "O42": [7.56, 8.13, 3.37], "O43": [6.88, 9.59, 5.28], "O44": [6.84, 4.45, 4.73], "O45": [9.06, 0.79, 5.12], "O46": [0.67, 7.89, 7.31], "O47": [8.34, 10.53, 2.71], "O48": [5.5, -0.41, 3.36], "O49": [9.83, 6.15, 10.54], "O50": [5.21, 0.97, 9.47], "O51": [3.99, 3.34, 8.91], "O52": [4.86, 1.91, 4.15], "O53": [9.47, 3.35, 9.7], "O54": [9.57, 6.08, 2.7], "O55": [1.84, 5.56, 9.3], "O56": [7.26, 2.23, 8.6], "O57": [9.19, 7.46, 5.36], "O58": [6.47, 7.07, 10.67], "O59": [8.13, 1.59, 0.54], "O60": [2.18, 0.72, 4.27], "O61": [10.13, 5.5, 7.65], "O62": [3.83, 1.21, 1.72], "O63": [4.37, 0.84, 7.04], "O64": [9.39, 4.86, 4.84], "O65": [3.43, 8.74, 3.34], "O66": [2.5, 3.34, 0.59], "O67": [1.54, 2.87, 5.88], "O68": [10.7, 0.94, 7.19], "O69": [9.55, 3.51, 1.63], "O70": [7.68, 6.7, 8.24], "O71": [0.52, 10.59, 9.18], "O72": [4.08, 5.98, 7.49], "Zr73": [10.72, 9.62, 7.65], "Zr74": [2.8, 7.58, 6.77], "Zr75": [7.3, 9.25, 1.59], "Zr76": [8.45, 4.33, 8.25], "Zr77": [0.15, 6.69, 9.0], "Zr78": [5.44, 2.51, 7.7], "Zr79": [7.26, 0.61, 10.04], "Zr80": [8.38, 7.53, 10.12], "Zr81": [1.66, 1.44, 1.62], "Zr82": [7.89, 3.7, 0.48], "Zr83": [10.78, 4.38, 3.03], "Zr84": [10.85, 1.71, 9.5], "Zr85": [5.32, 11.05, 5.41], "Zr86": [4.04, 9.83, 1.67], "Zr87": [5.87, 1.57, 2.38], "Zr88": [5.1, 5.24, 5.52], "Zr89": [5.41, 8.26, 4.19], "Zr90": [10.85, 6.29, 5.84], "Zr91": [1.23, 9.45, 3.61], "Zr92": [1.96, 9.71, 10.28], "Zr93": [7.88, 6.15, 3.91], "Zr94": [2.4, 4.1, 7.58], "Zr95": [9.0, 9.47, 4.52], "Zr96": [2.4, 5.25, 0.23], "Zr97": [5.48, 6.19, 1.32], "Zr98": [2.59, 6.54, 3.58], "Zr99": [8.26, 3.01, 4.91], "Zr100": [0.26, 1.38, 5.06], "Zr101": [9.49, 1.45, 2.2], "Zr102": [7.15, 8.35, 7.05], "Zr103": [4.1, 2.28, 10.67], "Zr104": [10.69, 7.28, 1.55], "Zr105": [8.44, 0.9, 7.16], "Zr106": [4.62, 9.93, 8.41], "Zr107": [5.67, 6.0, 8.92], "Te108": [3.0, 2.78, 4.47]}}, "gap_in_hse06_ev": 4.98, "gap_in_r2scan_ev": 3.82, "levels": [{"charges": "+2/+1", "above_valence_edge_in_hse06_ev": 2.92, "below_conduction_edge_in_hse06_ev": 2.06, "above_valence_edge_in_r2scan_ev": 2.02}, {"charges": "+1/0", "above_valence_edge_in_hse06_ev": 1.6, "below_conduction_edge_in_hse06_ev": 3.37, "above_valence_edge_in_r2scan_ev": 0.97}, {"charges": "0/−1", "above_valence_edge_in_hse06_ev": 4.37, "below_conduction_edge_in_hse06_ev": 0.61, "above_valence_edge_in_r2scan_ev": 3.53}, {"charges": "+2/0", "above_valence_edge_in_hse06_ev": 2.26, "below_conduction_edge_in_hse06_ev": 2.72, "above_valence_edge_in_r2scan_ev": 1.49}], "vertical_levels": [{"from_charge": "+2", "to_charge": "+1", "above_valence_edge_in_hse06_ev": 4.44, "below_conduction_edge_in_hse06_ev": 0.54}, {"from_charge": "+1", "to_charge": "+2", "above_valence_edge_in_hse06_ev": 0.98, "below_conduction_edge_in_hse06_ev": 4.0}, {"from_charge": "+1", "to_charge": "0", "above_valence_edge_in_hse06_ev": 3.02, "below_conduction_edge_in_hse06_ev": 1.96}, {"from_charge": "0", "to_charge": "+1", "above_valence_edge_in_hse06_ev": 0.38, "below_conduction_edge_in_hse06_ev": 4.6}, {"from_charge": "−1", "to_charge": "0", "above_valence_edge_in_hse06_ev": 2.5, "below_conduction_edge_in_hse06_ev": 2.47}], "u_by_charge_in_hse06_ev": {"+1": -1.32, "0": 2.77}, "states_in_hse06": [{"charge": "+2", "unpaired_electrons": 0, "lowest_of_the_charges_tried_at_fermi_levels": "below 2.26 eV", "formation_energy_in_r2scan_ev": 5.33, "correction_included_in_hse06_ev": 0.29, "bonds_of_the_added_Te": "O at 1.90, O at 1.91, O at 1.92, O at 1.93, O at 1.93, O at 2.03 Å", "unpaired_electrons_tried_in_either_method": [0], "starts": {"HSE06": 1, "r²SCAN": 9}, "largest_force_ev_per_angstrom": 0.02, "relaxed_positions_of_atoms_that_moved_over_0.15_angstrom": {"O5": [11.36, 0.55, 3.11], "O7": [1.88, 2.88, 3.1], "O9": [3.58, 4.58, 4.2], "O52": [4.7, 2.07, 4.13], "O60": [2.41, 0.99, 4.85], "O67": [1.51, 3.15, 5.81], "Zr83": [10.63, 4.49, 3.03], "Te108": [2.99, 2.81, 4.63]}}, {"charge": "+1", "unpaired_electrons": 1, "carriers": "on or beside the defect", "formation_energy_in_r2scan_ev": 7.35, "correction_included_in_hse06_ev": 0.09, "bonds_of_the_added_Te": "O at 1.93, O at 1.93, O at 1.97, O at 2.16, O at 2.24, O at 2.28 Å", "atoms_with_most_spin": [{"atom": "Te108", "spin": 0.24}, {"atom": "O52", "spin": 0.21, "from_the_added_atom_angstrom": 2.2, "bonds": "Zr at 2.07, Te at 2.16, Zr at 2.17 Å"}, {"atom": "O60", "spin": 0.14, "from_the_added_atom_angstrom": 2.3, "bonds": "Zr at 2.12, Te at 2.28, Zr at 2.35 Å"}], "unpaired_electrons_tried_in_either_method": [1], "starts": {"HSE06": 2, "r²SCAN": 13}, "largest_force_ev_per_angstrom": 0.027, "relaxed_positions_of_atoms_that_moved_over_0.15_angstrom": {"O7": [1.65, 2.97, 3.05], "O60": [2.13, 0.68, 4.45]}}, {"charge": "0", "unpaired_electrons": 0, "carriers": "on or beside the defect", "lowest_of_the_charges_tried_at_fermi_levels": "above 2.26 eV and below 4.37 eV", "formation_energy_in_r2scan_ev": 8.32, "bonds_of_the_added_Te": "O at 1.91, O at 1.92, O at 1.99, O at 2.35 Å", "other_minima": [{"uncorrected_energy_over_this_in_hse06_ev": 0.24, "unpaired_electrons": 0}], "unpaired_electrons_tried_in_either_method": [0, 2], "starts": {"HSE06": 3, "r²SCAN": 22}, "largest_force_ev_per_angstrom": 0.028, "relaxed_positions_of_atoms_that_moved_over_0.15_angstrom": {"O3": [7.69, 2.37, 2.98], "O9": [3.49, 4.69, 4.2], "O12": [-0.12, 9.96, 5.28], "O52": [5.24, 1.9, 4.1], "O60": [2.01, 0.51, 4.38], "O67": [1.52, 2.98, 5.75]}}, {"charge": "−1", "unpaired_electrons": 1, "carriers": "on or beside the defect", "lowest_of_the_charges_tried_at_fermi_levels": "above 4.37 eV", "formation_energy_in_r2scan_ev": 11.85, "correction_included_in_hse06_ev": 0.05, "bonds_of_the_added_Te": "O at 1.95, O at 1.97, O at 2.39, O at 2.45, O at 2.49 Å", "atoms_with_most_spin": [{"atom": "Te108", "spin": 0.55}], "other_minima": [{"uncorrected_energy_over_this_in_hse06_ev": 0.07, "unpaired_electrons": 1}], "unpaired_electrons_tried_in_either_method": [1], "starts": {"HSE06": 2, "r²SCAN": 20}, "largest_force_ev_per_angstrom": 0.034, "relaxed_positions_of_atoms_that_moved_over_0.15_angstrom": {"O3": [7.67, 2.43, 2.93], "O4": [1.27, 2.93, 8.49], "O5": [11.02, 0.43, 2.98], "O7": [1.08, 2.99, 2.67], "O9": [3.57, 4.66, 4.33], "O14": [3.45, 6.04, 1.87], "O23": [4.54, 5.59, 10.58], "O38": [4.14, 3.6, 6.5], "O47": [8.21, 10.6, 2.67], "O51": [4.08, 3.37, 9.05], "O52": [5.27, 1.92, 4.09], "O53": [9.6, 3.29, 9.61], "O60": [2.02, 0.56, 4.13], "O67": [1.49, 2.9, 5.57], "Zr87": [6.01, 1.46, 2.32], "Zr94": [2.51, 4.22, 7.72]}}]}